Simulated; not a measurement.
{"formula": "Ca2MgGe2O7", "space_group": "P-42_1m", "property": "Bader charges", "method": {"name": "r²SCAN, with Bader's analysis of the density", "program": "our DFT code", "known_error": "In our tests on over 100 crystals, our DFT code's and VASP's mean charges of an element differed by 0.01 e in the median, and by about 0.3 e at most, in perchlorates, where our DFT code's match a calculation with all the electrons."}, "notes": ["Sites are numbered by element in the order of the structure's list, and are given only where an element's atoms differ by 0.05 e or more.", "A Bader charge is not an oxidation state: in a salt it's usually smaller, and in an alloy it also counts how the atoms share the space.", "Our own script averages the atoms' charges, and gives any maximum of the density on a bond between two like atoms of a non-metal or metalloid to those atoms.", "The remaining notes are on the crystal's structure and ground state.", "The gap in r²SCAN is typically 20 to 30% too narrow, by our tests."], "values": {"mean_charges_e": {"Ca": 1.66, "Mg": 1.74, "Ge": 2.39, "O": -1.41}, "charges_of_unlike_sites_e": {"O1": -1.38, "O2": -1.36, "O3": -1.44}, "mean_basin_volumes_Å3": {"Ca": 12.8, "Mg": 4.8, "Ge": 8.3, "O": 16.7}}, "structure": {"cell": {"a": 7.982, "c": 5.143}, "sites": [["Ca", "4e", 0.1664, 0.6664, 0.4896], ["Mg", "2a", 0, 0, 0], ["Ge", "4e", 0.3554, 0.8554, 0.0595], ["O", "2c", 0, 0.5, 0.7952], ["O", "4e", 0.3605, 0.8605, 0.7246], ["O", "8f", 0.0864, 0.1726, 0.7775]], "relaxed_in": "r²SCAN", "starting_structure": "a calculated one from the Open Quantum Materials Database"}, "ground_state": {"method": "r²SCAN", "program": "our DFT code", "energy_above_hull_meV_per_atom": 54, "magnetic_order": "none"}, "run_times": {"this_property": ["Our DFT code, r²SCAN single point with Bader charges (24 atoms, 175 k-points): 40 s on 4 vCPUs (AMD EPYC)."]}}